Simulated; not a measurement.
{"formula": "ZnS", "space_group": "P3m1", "property": "refractive index and optical absorption", "method": {"name": "r²SCAN by independent particles, moved to HSE06's gap, without excitons, local fields, phonons or spin–orbit coupling", "program": "dft", "known_error": "In our tests on 54 crystals with direct gaps over 1.2 eV, it missed the refractive index measured below the gap by 3% on average, while Abbe numbers were about a quarter too high, and absorption near the edge was often only half the measured."}, "notes": ["The onsets share the error of HSE06's gap. In our tests on 150 semiconductors to which it gave 1 to 4 eV, HSE06 missed the measured gap by 0.3 eV on average, and was up to about 1 eV too narrow in ionic ones.", "The remaining notes are on the crystal's structure and ground state.", "The gap in r²SCAN is typically 20 to 30% too narrow, by our tests."], "values": {"refractive_index_at_long_wavelengths": 2.28, "electronic_permittivity": 5.21, "refractive_index_at_589_nm": 2.37, "birefringence_at_long_wavelengths": 0.003, "birefringence_at_589_nm": 0.004, "abbe_number": 20, "onset_of_direct_absorption_at_1_per_μm_eV": 3.41, "onset_above_band_gap_eV": 0.03, "onset_of_direct_absorption_at_10_per_μm_eV": 4.6, "direct_absorption_at_589_nm_per_μm": 0, "efficiency_of_an_ideal_solar_cell_0.5_μm_thick_by_direct_absorption_percent": 1.6}, "measured": ["Measured on ZnS (zincblende, F-43m): electronic permittivity 5.14.", "Measured on ZnS (phase not stated): electronic permittivity 5.13 (square of refractive index).", "Measured on ZnS (phase not stated): electronic permittivity 5.", "Measured on ZnS (phase not stated): refractive index 2.368 (single crystal, at 589.3 nm, 300 K).", "Measured on ZnS (cubic, F-43m): refractive index 2.36 (polycrystal, at 600 nm, CVD, hot isostatically pressed, multispectral grade).", "Measured on ZnS (phase not stated): refractive index 2.356 (298 K).", "Measured on ZnS (wurtzite, P63mc): size of the birefringence 0.02.", "Measured on ZnS (wurtzite, P63mc): size of the birefringence 0.004 (single crystal, at 1400 nm)."], "structure": {"cell": {"a": 3.81, "c": 31.133}, "sites": [["Zn", "1a", 0, 0, 0], ["Zn", "1a", 0, 0, 0.2002], ["Zn", "1a", 0, 0, 0.4004], ["Zn", "1a", 0, 0, 0.7002], ["Zn", "1b", "1/3", "2/3", 0.1001], ["Zn", "1b", "1/3", "2/3", 0.5003], ["Zn", "1b", "1/3", "2/3", 0.8001], ["Zn", "1c", "2/3", "1/3", 0.3003], ["Zn", "1c", "2/3", "1/3", 0.6002], ["Zn", "1c", "2/3", "1/3", 0.9001], ["S", "1a", 0, 0, 0.0749], ["S", "1a", 0, 0, 0.2751], ["S", "1a", 0, 0, 0.4753], ["S", "1a", 0, 0, 0.7751], ["S", "1b", "1/3", "2/3", 0.1752], ["S", "1b", "1/3", "2/3", 0.5752], ["S", "1b", "1/3", "2/3", 0.8751], ["S", "1c", "2/3", "1/3", 0.3753], ["S", "1c", "2/3", "1/3", 0.6752], ["S", "1c", "2/3", "1/3", 0.975]], "relaxed_in": "r²SCAN", "starting_structure": "a calculated one from the Materials Project"}, "ground_state": {"method": "r²SCAN", "program": "dft", "energy_above_hull_meV_per_atom": 0, "magnetic_order": "none"}, "notes_on_the_results": {"notes": ["Every transition is moved up by 0.67 eV, which makes the least direct gap 3.39 eV, as in HSE06. That is also its band gap.", "The transition across r²SCAN's least direct gap, at Γ, is allowed: its Kane energy 2|p|²/m is 11.04 eV, as a mean over polarisations. That is summed over the 3 transitions within about 0.03 eV of the lowest.", "The polarisations' onsets lie close together: their spread, from where one reaches 1 per μm to where all do, is 0.02 eV.", "Up to 10 eV, the mean ε₂, smoothed, has peaks of 16 at 7.1 eV and 8.9 at 8.7 eV."]}, "run_times": {"this_property": ["HSE06 single point (20 atoms, 36 k-points): 28 s on 16 vCPUs (AMD EPYC).", "r²SCAN single point with independent-particle optics, 2 runs (20 atoms, 64 k-points): 18 s (1 k-point for the optics, 36 empty bands) and 12 min (76 empty bands) on 4 vCPUs (AMD EPYC).", "Together these used 56 vCPU-minutes."]}}